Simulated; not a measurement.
{"formula": "Ba2NiWO6", "space_group": "Fm-3m", "property": "infrared spectrum", "method": {"name": "PBEsol+U (U = 6.2 eV on Ni and 6.2 eV on W), from the harmonic vibrations at Γ and the Born charges", "program": "dft", "known_error": "In our tests of r²SCAN on 200 measured infrared and Raman lines of 41 crystals, half of the frequencies were within 1.6% and nine in ten within 7%, soft ones worst, but no intensity was compared with a measurement; none of those tests was in PBEsol+U."}, "notes": ["By symmetry, the optical modes are A1g + Eg + 2T2g, seen in Raman spectra alone; 4T1u, seen in infrared spectra alone; and T1g + T2u, seen in neither.", "The magnetic order has less symmetry than the atoms, and the modes are averaged over its domains, so any splitting that it causes is left out.", "The lines are at their harmonic, transverse frequencies. Stability away from Γ wasn't calculated. Intensities are areas, averaged over directions and for a mole of the formula as it's written. A relative one has the largest as 100, and is null where symmetry forbids the line. Only the main shares of the kinetic energy are given. A line with no motion named may still stretch bonds.", "The values leave out spin–orbit coupling.", "The remaining notes are on the crystal's structure and ground state.", "In our tests on oxides of divalent Mn or Ni, the gap in r²SCAN with a U was mostly too narrow, by up to 1.8 eV.", "r²SCAN+U can choose the wrong magnetic order, or give one to a crystal that really has none."], "caution": "Some of these results are doubtful; see the notes after them.", "structure": {"cell": {"a": 8.087}, "sites": [["Ba", "8c", 0.25, 0.25, 0.25], ["Ni", "4a", 0, 0, 0], ["W", "4b", 0.5, 0.5, 0.5], ["O", "24e", 0.2615, 0, 0]], "relaxed_in": "r²SCAN+U (U = 2.4 eV on Ni and 3 eV on W)", "starting_structure": "a measured one from the Crystallography Open Database"}, "values": {"infrared_active_lines": 4, "strongest_line_cm-1": 307, "its_intensity_km_per_mol": 4463, "total_intensity_km_per_mol": 10212, "highest_polar_longitudinal_frequency_cm-1": 706, "lines": [{"frequency_cm-1": 118, "symmetry": "T2g", "relative_intensity": null, "raman_active": true, "kinetic_energy": "Ba 100%"}, {"frequency_cm-1": 122, "symmetry": "T1g", "relative_intensity": null, "raman_active": false, "kinetic_energy": "O 100%"}, {"frequency_cm-1": 130, "symmetry": "T1u", "relative_intensity": 15, "raman_active": false, "kinetic_energy": "Ba 55%, W 24%"}, {"frequency_cm-1": 224, "symmetry": "T1u", "relative_intensity": 27, "raman_active": false, "kinetic_energy": "Ni 82%"}, {"frequency_cm-1": 266, "symmetry": "T2u", "relative_intensity": null, "raman_active": false, "kinetic_energy": "O 100%"}, {"frequency_cm-1": 307, "symmetry": "T1u", "relative_intensity": 100, "raman_active": false, "kinetic_energy": "O 65%, W 34%"}, {"frequency_cm-1": 416, "symmetry": "T2g", "relative_intensity": null, "raman_active": true, "kinetic_energy": "O 100%"}, {"frequency_cm-1": 579, "symmetry": "T1u", "relative_intensity": 87, "raman_active": false, "kinetic_energy": "O 96%", "motion": "stretches W–O"}, {"frequency_cm-1": 582, "symmetry": "Eg", "relative_intensity": null, "raman_active": true, "kinetic_energy": "O 100%", "motion": "stretches W–O"}, {"frequency_cm-1": 816, "symmetry": "A1g", "relative_intensity": null, "raman_active": true, "kinetic_energy": "O 100%", "motion": "stretches W–O"}]}, "measured": ["The measured highest Raman-active phonon that isn't an LO mode is 816 cm⁻¹, by Raman scattering (Liegeois-Duyckaerts and Tarte, Spectrochimica Acta Part A, 1974).", "A measured frequency includes anharmonicity, which a harmonic one leaves out, and a mode that the measurement doesn't see can lie higher."], "ground_state": {"method": "r²SCAN+U", "program": "dft", "energy_above_hull_meV_per_atom": 0, "magnetic_order": "antiferromagnetic"}, "notes_on_the_results": {"notes": ["Perturbation theory here doesn't take r²SCAN+U with spin, so the crystal was relaxed again in PBEsol+U, with a U of 6.2 eV on Ni and 6.2 eV on W. These results are for that crystal, and the structure that is given is the one from which it began. The new cell is 1.5% smaller, and its gap on the k-mesh is 3.34 eV.", "The second strongest line, at 579 cm⁻¹, is 87% as strong as the strongest, so a small error could make them change places.", "The Born charges, as means over directions and each element's atoms, are 2.88 for Ba, 2.75 for Ni, 7.09 for W and −2.60 for O. A flat surface's strongest phonon polariton, at which the permittivity is −1, lies at 681 cm⁻¹."]}, "run_times": {"this_property": ["PBEsol+U single point, 2 runs (20 atoms, spin-polarised): 9 s (32 k-points) and 36 s (196 k-points) on 4 vCPUs (AMD EPYC).", "PBEsol+U relaxation (20 atoms, 32 k-points, spin-polarised, 5 steps): 39 s on 4 vCPUs (AMD EPYC).", "PBEsol+U single point with band energies, 3 runs (20 atoms, 196 k-points, spin-polarised): from 20 s (bands at 19 k-points) to 42 s (bands at 47 k-points) on 16 vCPUs (AMD EPYC), summing to 88 s.", "PBEsol+U DFPT Γ-point phonons, permittivity and Born charges with their ground state (20 atoms, 32 k-points, 144-point k-mesh for the field's response in a reduced basis, spin-polarised): 6.1 min on 16 vCPUs (AMD EPYC).", "Together these used 2.1 vCPU-hours."]}}